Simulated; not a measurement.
{"material": "amorphous Ta₀.₉Be₀.₁O₂.₃₅ on GaN", "family": "amorphous insulators on GaN and silicon carbide", "design": {"channel": "GaN", "host": "Ta", "guest": "Be", "share": 0.1, "nitrogen": 0}, "what": "one periodic stack of amorphous Ta₀.₉Be₀.₁O₂.₃₅ and GaN(0001), with two interfaces", "formula": "Be3Ga120Ta28H18N120O82", "method": "Quenched from the melt with the learned potential PET-MAD, and partly relaxed in r²SCAN with the channel's inner planes held. The barriers use this stack's line-up, HSE06 edges for the channel, and dielectric-dependent PBE0 edges for the vibrating glass. The channel is two mirrored halves, whose backs are capped with hydrogen and face each other across a gap.", "check_against_measurements": {"summary": "Barriers for holes were compared with 18 photoemission values from three groups, mostly of simple oxides on GaN. A change of insulator within one group's values was 0.63 eV off, against 1.03 eV for predicting no change, but among the metal oxides alone it was hardly better than predicting no change. Barriers for electrons failed the same check (1.6 eV off, no better than no change), and oxynitrides, the interface's own dipole and the other properties are unchecked.", "properties": {"barrier for holes": {"bar": "missed, with an error in a change of 0.63 eV, where 0.5 was allowed and predicting no change gives 1.03", "least_change_taken_as_resolved": "0.65 eV"}}, "failed": {"barrier for electrons": "an error in a change of 1.63 eV, against a bar of 0.50 and 1.60 for predicting no change"}}, "known_limit": "Against 12 measured cases on GaN and SiC, ten of this method's conduction edges were within about 0.8 eV, as often high as low. MgO's was about 3 eV too low, and that of an oxide of Al and Ti 1.5 eV too high. So a change in the barrier for electrons between insulators was no better than predicting none.", "caveats": ["By our own rule, a cell is partly crystallised if its cations' strongest Bragg peak is over half a perfect crystal's. Glassy ones have 0.15 to 0.4 of it, and some lie between.", "The hybrid's gaps of these glasses can miss those of real films by about 2 eV either way. Silica's is 9.9 eV against a measured 8.9 (Afanas'ev and Stesmans, 2000), and MgO's barriers on GaN are 2.3 eV for holes and 0.1 for electrons, against a measured 1.2 and 2.8 (Supardan and colleagues, 2019)."], "against_photoemission": "This very pair wasn't compared. In the check's Ta₂O₅ on GaN, the insulator's conduction edge over the channel's valence edge is 0.78 eV above one group's measured value, and the barrier for holes is 0.44 eV above one group's measured value. This design may miss by another amount.", "quench_ps": 13.8, "partly_crystallised": false, "strongest_bragg_peak_of_the_cations": 0.254, "barriers_ev": {"electrons": 1.675, "holes": 0.636}, "r2scan_gap_at_one_k_point_ev": 2.417, "largest_force_left_ev_angstrom": 0.051, "structure_from_learned_potential": {"lattice_angstrom": [[9.567, 5.524, 0.0], [-9.567, 5.524, 0.0], [0.0, 0.0, 46.252]], "sites_fractional": [["Ga", 0.0085, 0.5056, 0.6092], ["Ga", 0.1692, 0.8331, 0.6082], ["Ga", 0.9967, 0.9988, 0.6061], ["Ga", 0.1662, 0.3331, 0.6046], ["Ga", 0.3378, 0.6737, 0.6033], ["Ga", 0.3328, 0.167, 0.606], ["Ga", 0.4948, 0.5021, 0.6059], ["Ga", 0.6662, 0.8435, 0.6045], ["Ga", 0.501, 0.0061, 0.6063], ["Ga", 0.6664, 0.3397, 0.6081], ["Ga", 0.832, 0.6703, 0.6068], ["Ga", 0.8379, 0.1738, 0.6035], ["N", 0.1674, 0.669, 0.5918], ["N", 0.3328, 0.0002, 0.5929], ["N", 0.1651, 0.1637, 0.5925], ["N", 0.3315, 0.5023, 0.5917], ["N", 0.5024, 0.8431, 0.591], ["N", 0.4994, 0.3365, 0.5927], ["N", 0.6638, 0.6714, 0.593], ["N", 0.8355, 0.006, 0.591], ["N", 0.668, 0.1745, 0.5928], ["N", 0.8372, 0.5034, 0.595], ["N", 0.0019, 0.8327, 0.5934], ["N", 0.0037, 0.3402, 0.5923], ["Ga", 0.1658, 0.6668, 0.5504], ["Ga", 0.3329, 0.9992, 0.5507], ["Ga", 0.1664, 0.1656, 0.5503], ["Ga", 0.3334, 0.5002, 0.5498], ["Ga", 0.5006, 0.8351, 0.5495], ["Ga", 0.5002, 0.3335, 0.5506], ["Ga", 0.6663, 0.6671, 0.5506], ["Ga", 0.834, 0.0007, 0.5496], ["Ga", 0.6662, 0.1678, 0.5505], ["Ga", 0.8344, 0.5001, 0.5516], ["Ga", 0.0009, 0.833, 0.551], ["Ga", 0.0009, 0.3353, 0.5502], ["N", 0.0, 0.5, 0.5366], ["N", 0.1667, 0.8333, 0.5366], ["N", 0.0, 0.0, 0.5366], ["N", 0.1667, 0.3333, 0.5366], ["N", 0.3333, 0.6667, 0.5366], ["N", 0.3333, 0.1667, 0.5366], ["N", 0.5, 0.5, 0.5366], ["N", 0.6667, 0.8333, 0.5366], ["N", 0.5, 0.0, 0.5366], ["N", 0.6667, 0.3333, 0.5366], ["N", 0.8333, 0.6667, 0.5366], ["N", 0.8333, 0.1667, 0.5366], ["Ga", 0.0, 0.5, 0.4943], ["Ga", 0.1667, 0.8333, 0.4943], ["Ga", 0.0, 0.0, 0.4943], ["Ga", 0.1667, 0.3333, 0.4943], ["Ga", 0.3333, 0.6667, 0.4943], ["Ga", 0.3333, 0.1667, 0.4943], ["Ga", 0.5, 0.5, 0.4943], ["Ga", 0.6667, 0.8333, 0.4943], ["Ga", 0.5, 0.0, 0.4943], ["Ga", 0.6667, 0.3333, 0.4943], ["Ga", 0.8333, 0.6667, 0.4943], ["Ga", 0.8333, 0.1667, 0.4943], ["N", 0.1667, 0.6667, 0.4805], ["N", 0.3333, 1.0, 0.4805], ["N", 0.1667, 0.1667, 0.4805], ["N", 0.3333, 0.5, 0.4805], ["N", 0.5, 0.8333, 0.4805], ["N", 0.5, 0.3333, 0.4805], ["N", 0.6667, 0.6667, 0.4805], ["N", 0.8333, 1.0, 0.4805], ["N", 0.6667, 0.1667, 0.4805], ["N", 0.8333, 0.5, 0.4805], ["N", 0.0, 0.8333, 0.4805], ["N", 1.0, 0.3333, 0.4805], ["Ga", 0.1667, 0.6667, 0.4382], ["Ga", 0.3333, 1.0, 0.4382], ["Ga", 0.1667, 0.1667, 0.4382], ["Ga", 0.3333, 0.5, 0.4382], ["Ga", 0.5, 0.8333, 0.4382], ["Ga", 0.5, 0.3333, 0.4382], ["Ga", 0.6667, 0.6667, 0.4382], ["Ga", 0.8333, 1.0, 0.4382], ["Ga", 0.6667, 0.1667, 0.4382], ["Ga", 0.8333, 0.5, 0.4382], ["Ga", 0.0, 0.8333, 0.4382], ["Ga", 1.0, 0.3333, 0.4382], ["N", 0.0, 0.5, 0.4243], ["N", 0.1667, 0.8333, 0.4243], ["N", 0.0, 0.0, 0.4243], ["N", 0.1667, 0.3333, 0.4243], ["N", 0.3333, 0.6667, 0.4243], ["N", 0.3333, 0.1667, 0.4243], ["N", 0.5, 0.5, 0.4243], ["N", 0.6667, 0.8333, 0.4243], ["N", 0.5, 0.0, 0.4243], ["N", 0.6667, 0.3333, 0.4243], ["N", 0.8333, 0.6667, 0.4243], ["N", 0.8333, 0.1667, 0.4243], ["Ga", 0.0, 0.5, 0.382], ["Ga", 0.1667, 0.8333, 0.382], ["Ga", 0.0, 0.0, 0.382], ["Ga", 0.1667, 0.3333, 0.382], ["Ga", 0.3333, 0.6667, 0.382], ["Ga", 0.3333, 0.1667, 0.382], ["Ga", 0.5, 0.5, 0.382], ["Ga", 0.6667, 0.8333, 0.382], ["Ga", 0.5, 0.0, 0.382], ["Ga", 0.6667, 0.3333, 0.382], ["Ga", 0.8333, 0.6667, 0.382], ["Ga", 0.8333, 0.1667, 0.382], ["N", 0.1667, 0.6667, 0.3682], ["N", 0.3333, 1.0, 0.3682], ["N", 0.1667, 0.1667, 0.3682], ["N", 0.3333, 0.5, 0.3682], ["N", 0.5, 0.8333, 0.3682], ["N", 0.5, 0.3333, 0.3682], ["N", 0.6667, 0.6667, 0.3682], ["N", 0.8333, 1.0, 0.3682], ["N", 0.6667, 0.1667, 0.3682], ["N", 0.8333, 0.5, 0.3682], ["N", 0.0, 0.8333, 0.3682], ["N", 1.0, 0.3333, 0.3682], ["H", 0.3333, 1.0, 0.3461], ["H", 0.1667, 0.1667, 0.3461], ["H", 0.3333, 0.5, 0.3461], ["H", 0.5, 0.8333, 0.3461], ["H", 0.6667, 0.6667, 0.3461], ["H", 0.6667, 0.1667, 0.3461], ["H", 0.8333, 0.5, 0.3461], ["H", 0.0, 0.8333, 0.3461], ["H", 1.0, 0.3333, 0.3461], ["Ga", 0.9957, 0.4903, 0.9995], ["Ga", 0.167, 0.8294, 0.0008], ["Ga", 0.9949, 0.9936, 0.9992], ["Ga", 0.1671, 0.3291, 0.0015], ["Ga", 0.329, 0.6616, 0.0017], ["Ga", 0.3322, 0.161, 0.9993], ["Ga", 0.4927, 0.494, 0.0015], ["Ga", 0.6671, 0.8325, 0.0072], ["Ga", 0.5054, 0.0052, 0.9998], ["Ga", 0.6654, 0.333, 0.0003], ["Ga", 0.8333, 0.6649, 0.9992], ["Ga", 0.8352, 0.1631, 0.9988], ["N", 0.1607, 0.6597, 0.0139], ["N", 0.3353, 0.996, 0.0145], ["N", 0.1635, 0.1581, 0.0132], ["N", 0.3319, 0.4973, 0.0159], ["N", 0.4991, 0.8336, 0.0134], ["N", 0.496, 0.3291, 0.0143], ["N", 0.664, 0.6629, 0.014], ["N", 0.8328, 0.9979, 0.0156], ["N", 0.6713, 0.1694, 0.0136], ["N", 0.8331, 0.4994, 0.0138], ["N", 0.9991, 0.8296, 0.0132], ["N", 0.9993, 0.3262, 0.0143], ["Ga", 0.1649, 0.6653, 0.0561], ["Ga", 0.3337, 0.9999, 0.0561], ["Ga", 0.1666, 0.1652, 0.0557], ["Ga", 0.3331, 0.4994, 0.0571], ["Ga", 0.4985, 0.8338, 0.0567], ["Ga", 0.4992, 0.332, 0.0562], ["Ga", 0.6667, 0.6647, 0.0568], ["Ga", 0.8352, 0.0019, 0.0572], ["Ga", 0.6679, 0.1674, 0.0558], ["Ga", 0.8337, 0.4999, 0.0558], ["Ga", 0.9999, 0.833, 0.0557], ["Ga", 0.9998, 0.3324, 0.0561], ["N", 0.0, 0.5, 0.07], ["N", 0.1667, 0.8333, 0.07], ["N", 0.0, 0.0, 0.07], ["N", 0.1667, 0.3333, 0.07], ["N", 0.3333, 0.6667, 0.07], ["N", 0.3333, 0.1667, 0.07], ["N", 0.5, 0.5, 0.07], ["N", 0.6667, 0.8333, 0.07], ["N", 0.5, 0.0, 0.07], ["N", 0.6667, 0.3333, 0.07], ["N", 0.8333, 0.6667, 0.07], ["N", 0.8333, 0.1667, 0.07], ["Ga", 0.0, 0.5, 0.1123], ["Ga", 0.1667, 0.8333, 0.1123], ["Ga", 0.0, 0.0, 0.1123], ["Ga", 0.1667, 0.3333, 0.1123], ["Ga", 0.3333, 0.6667, 0.1123], ["Ga", 0.3333, 0.1667, 0.1123], ["Ga", 0.5, 0.5, 0.1123], ["Ga", 0.6667, 0.8333, 0.1123], ["Ga", 0.5, 0.0, 0.1123], ["Ga", 0.6667, 0.3333, 0.1123], ["Ga", 0.8333, 0.6667, 0.1123], ["Ga", 0.8333, 0.1667, 0.1123], ["N", 0.1667, 0.6667, 0.1261], ["N", 0.3333, 1.0, 0.1261], ["N", 0.1667, 0.1667, 0.1261], ["N", 0.3333, 0.5, 0.1261], ["N", 0.5, 0.8333, 0.1261], ["N", 0.5, 0.3333, 0.1261], ["N", 0.6667, 0.6667, 0.1261], ["N", 0.8333, 1.0, 0.1261], ["N", 0.6667, 0.1667, 0.1261], ["N", 0.8333, 0.5, 0.1261], ["N", 0.0, 0.8333, 0.1261], ["N", 1.0, 0.3333, 0.1261], ["Ga", 0.1667, 0.6667, 0.1685], ["Ga", 0.3333, 1.0, 0.1685], ["Ga", 0.1667, 0.1667, 0.1685], ["Ga", 0.3333, 0.5, 0.1685], ["Ga", 0.5, 0.8333, 0.1685], ["Ga", 0.5, 0.3333, 0.1685], ["Ga", 0.6667, 0.6667, 0.1685], ["Ga", 0.8333, 1.0, 0.1685], ["Ga", 0.6667, 0.1667, 0.1685], ["Ga", 0.8333, 0.5, 0.1685], ["Ga", 0.0, 0.8333, 0.1685], ["Ga", 1.0, 0.3333, 0.1685], ["N", 0.0, 0.5, 0.1823], ["N", 0.1667, 0.8333, 0.1823], ["N", 0.0, 0.0, 0.1823], ["N", 0.1667, 0.3333, 0.1823], ["N", 0.3333, 0.6667, 0.1823], ["N", 0.3333, 0.1667, 0.1823], ["N", 0.5, 0.5, 0.1823], ["N", 0.6667, 0.8333, 0.1823], ["N", 0.5, 0.0, 0.1823], ["N", 0.6667, 0.3333, 0.1823], ["N", 0.8333, 0.6667, 0.1823], ["N", 0.8333, 0.1667, 0.1823], ["Ga", 0.0, 0.5, 0.2246], ["Ga", 0.1667, 0.8333, 0.2246], ["Ga", 0.0, 0.0, 0.2246], ["Ga", 0.1667, 0.3333, 0.2246], ["Ga", 0.3333, 0.6667, 0.2246], ["Ga", 0.3333, 0.1667, 0.2246], ["Ga", 0.5, 0.5, 0.2246], ["Ga", 0.6667, 0.8333, 0.2246], ["Ga", 0.5, 0.0, 0.2246], ["Ga", 0.6667, 0.3333, 0.2246], ["Ga", 0.8333, 0.6667, 0.2246], ["Ga", 0.8333, 0.1667, 0.2246], ["N", 0.1667, 0.6667, 0.2384], ["N", 0.3333, 1.0, 0.2384], ["N", 0.1667, 0.1667, 0.2384], ["N", 0.3333, 0.5, 0.2384], ["N", 0.5, 0.8333, 0.2384], ["N", 0.5, 0.3333, 0.2384], ["N", 0.6667, 0.6667, 0.2384], ["N", 0.8333, 1.0, 0.2384], ["N", 0.6667, 0.1667, 0.2384], ["N", 0.8333, 0.5, 0.2384], ["N", 0.0, 0.8333, 0.2384], ["N", 1.0, 0.3333, 0.2384], ["H", 0.3333, 1.0, 0.2605], ["H", 0.1667, 0.1667, 0.2605], ["H", 0.3333, 0.5, 0.2605], ["H", 0.5, 0.8333, 0.2605], ["H", 0.6667, 0.6667, 0.2605], ["H", 0.6667, 0.1667, 0.2605], ["H", 0.8333, 0.5, 0.2605], ["H", 0.0, 0.8333, 0.2605], ["H", 1.0, 0.3333, 0.2605], ["Ta", 0.0654, 0.2077, 0.7379], ["O", 0.7679, 0.1815, 0.7792], ["O", 0.9648, 0.3686, 0.878], ["O", 0.347, 0.1478, 0.6455], ["O", 0.0728, 0.0504, 0.9138], ["Ta", 0.8813, 0.6348, 0.8148], ["Ta", 0.3147, 0.6937, 0.8357], ["O", 0.8126, 0.1144, 0.9607], ["O", 0.9771, 0.215, 0.9141], ["O", 0.1797, 0.5616, 0.8058], ["O", 0.3246, 0.6363, 0.9633], ["O", 0.3006, 0.3759, 0.9044], ["Ta", 0.5185, 0.8144, 0.904], ["O", 0.3978, 0.0496, 0.6999], ["O", 0.0592, 0.5257, 0.6481], ["O", 0.9217, 0.691, 0.7474], ["Ta", 0.8055, 0.8178, 0.8584], ["O", 0.5488, 0.0541, 0.7412], ["O", 0.7663, 0.9603, 0.8452], ["O", 0.7735, 0.9799, 0.6919], ["O", 0.1563, 0.6666, 0.8652], ["O", 0.3683, 0.708, 0.6421], ["O", 0.6308, 0.6781, 0.6838], ["O", 0.1234, 0.1864, 0.8648], ["O", 0.8285, 0.774, 0.8188], ["Ta", 0.2957, 0.38, 0.6738], ["O", 0.4623, 0.3406, 0.6879], ["O", 0.9292, 0.9545, 0.962], ["O", 0.2832, 0.008, 0.9048], ["O", 0.5349, 0.0492, 0.6469], ["O", 0.2905, 0.8748, 0.7688], ["Ta", 0.3058, 0.4931, 0.9387], ["Ta", 0.0039, 0.8677, 0.7325], ["Ta", 0.7054, 0.0685, 0.6666], ["O", 0.8465, 0.6254, 0.86], ["Ta", 0.1412, 0.3448, 0.8841], ["O", 0.7641, 0.3795, 0.7431], ["Ta", 0.6496, 0.5001, 0.9423], ["O", 0.416, 0.5277, 0.7725], ["O", 0.6811, 0.9728, 0.9203], ["Be", 0.678, 0.0918, 0.942], ["O", 0.2767, 0.5257, 0.684], ["Be", 0.6667, 0.5283, 0.8704], ["O", 0.9438, 0.2197, 0.8208], ["O", 0.9012, 0.2103, 0.7258], ["Be", 0.2127, 0.8242, 0.7969], ["O", 0.8176, 0.8737, 0.8997], ["O", 0.1929, 0.8382, 0.9613], ["Ta", 0.3613, 0.9031, 0.7324], ["Ta", 0.7191, 0.5377, 0.7469], ["Ta", 0.4843, 0.1805, 0.6724], ["O", 0.5238, 0.0298, 0.9596], ["Ta", 0.9156, 0.3624, 0.9243], ["O", 0.7463, 0.5206, 0.788], ["Ta", 0.1227, 0.3718, 0.8094], ["O", 0.0211, 0.8957, 0.863], ["O", 0.1643, 0.253, 0.7028], ["O", 0.674, 0.1832, 0.6926], ["O", 0.4579, 0.7102, 0.8105], ["O", 0.9568, 0.429, 0.9622], ["Ta", 0.5083, 0.213, 0.8349], ["O", 0.3067, 0.8449, 0.8233], ["Ta", 0.6376, 0.5172, 0.6711], ["O", 0.4877, 0.4907, 0.9606], ["Ta", 0.3857, 0.3456, 0.7762], ["O", 0.7348, 0.5279, 0.7045], ["Ta", 0.8936, 0.021, 0.9279], ["O", 0.1844, 0.9256, 0.7272], ["O", 0.6401, 0.657, 0.8639], ["O", 0.5304, 0.3953, 0.7482], ["O", 0.9423, 0.9521, 0.6436], ["O", 0.6192, 0.1199, 0.8312], ["O", 0.6498, 0.354, 0.9612], ["O", 0.6715, 0.8909, 0.6436], ["O", 0.846, 0.1913, 0.6438], ["O", 0.6714, 0.6852, 0.7536], ["O", 0.3891, 0.8481, 0.9196], ["O", 0.2005, 0.3409, 0.963], ["O", 0.7318, 0.2305, 0.9233], ["O", 0.1518, 0.4802, 0.9171], ["O", 0.7992, 0.6525, 0.9599], ["O", 0.9182, 0.4887, 0.83], ["O", 0.4669, 0.4823, 0.6459], ["Ta", 0.3379, 0.9792, 0.941], ["O", 0.1882, 0.8098, 0.6471], ["Ta", 0.9712, 0.5426, 0.8693], ["O", 0.9094, 0.5209, 0.9094], ["O", 0.4625, 0.2481, 0.7987], ["Ta", 0.7505, 0.0737, 0.8145], ["O", 0.3401, 0.1295, 0.9608], ["O", 0.2129, 0.4621, 0.851], ["O", 0.9263, 0.8414, 0.6964], ["O", 0.4558, 0.7803, 0.8658], ["O", 0.2411, 0.2209, 0.754], ["Ta", 0.7349, 0.2039, 0.7405], ["Ta", 0.1649, 0.0479, 0.8798], ["O", 0.1768, 0.3076, 0.6434], ["O", 0.0546, 0.7524, 0.8007], ["O", 0.2588, 0.3206, 0.8093], ["Ta", 0.2208, 0.6757, 0.6655], ["O", 0.6056, 0.3833, 0.8512], ["O", 0.4834, 0.6477, 0.9192], ["O", 0.273, 0.7593, 0.7033], ["O", 0.9787, 0.0158, 0.7477], ["O", 0.4557, 0.7865, 0.7461], ["O", 0.3392, 0.1238, 0.8539], ["Ta", 0.5419, 0.7333, 0.7727], ["O", 0.6446, 0.3575, 0.6486], ["Ta", 0.7959, 0.8441, 0.6691], ["O", 0.644, 0.4879, 0.9034], ["O", 0.785, 0.662, 0.6461], ["O", 0.088, 0.3315, 0.7687], ["O", 0.683, 0.9193, 0.7889]]}, "structure_after_r2scan": {"lattice_angstrom": [[9.567, 5.524, 0.0], [-9.567, 5.524, 0.0], [0.0, 0.0, 46.252]], "sites_fractional": [["Ga", 0.0073, 0.5041, 0.6089], ["Ga", 0.1682, 0.832, 0.6081], ["Ga", 0.9963, 0.9978, 0.6061], ["Ga", 0.1656, 0.3319, 0.6047], ["Ga", 0.3371, 0.6731, 0.6036], ["Ga", 0.3323, 0.1658, 0.6058], ["Ga", 0.4939, 0.5007, 0.6062], ["Ga", 0.6661, 0.8426, 0.6048], ["Ga", 0.5008, 0.0048, 0.6062], ["Ga", 0.6655, 0.3385, 0.6082], ["Ga", 0.8317, 0.6692, 0.6071], ["Ga", 0.8367, 0.1726, 0.604], ["N", 0.167, 0.668, 0.5918], ["N", 0.3326, 0.9989, 0.5928], ["N", 0.1647, 0.1629, 0.5924], ["N", 0.331, 0.5016, 0.5919], ["N", 0.5021, 0.8418, 0.5911], ["N", 0.4991, 0.3359, 0.5927], ["N", 0.6634, 0.6703, 0.5933], ["N", 0.8349, 0.0055, 0.5911], ["N", 0.6677, 0.1738, 0.5928], ["N", 0.8364, 0.5024, 0.5949], ["N", 0.001, 0.8316, 0.5934], ["N", 0.0028, 0.3385, 0.5923], ["Ga", 0.1658, 0.6667, 0.5504], ["Ga", 0.3328, 0.9989, 0.5507], ["Ga", 0.1663, 0.1655, 0.5503], ["Ga", 0.3333, 0.5002, 0.55], ["Ga", 0.5005, 0.835, 0.5496], ["Ga", 0.5002, 0.3336, 0.5507], ["Ga", 0.6662, 0.667, 0.5508], ["Ga", 0.8339, 0.0008, 0.5497], ["Ga", 0.6663, 0.1678, 0.5506], ["Ga", 0.8342, 0.5001, 0.5517], ["Ga", 0.0007, 0.8328, 0.551], ["Ga", 0.0007, 0.335, 0.5503], ["N", 0.0, 0.5, 0.5366], ["N", 0.1667, 0.8333, 0.5366], ["N", 0.0, 0.0, 0.5366], ["N", 0.1667, 0.3333, 0.5366], ["N", 0.3333, 0.6667, 0.5366], ["N", 0.3333, 0.1667, 0.5366], ["N", 0.5, 0.5, 0.5366], ["N", 0.6667, 0.8333, 0.5366], ["N", 0.5, 0.0, 0.5366], ["N", 0.6667, 0.3333, 0.5366], ["N", 0.8333, 0.6667, 0.5366], ["N", 0.8333, 0.1667, 0.5366], ["Ga", 0.0, 0.5, 0.4943], ["Ga", 0.1667, 0.8333, 0.4943], ["Ga", 0.0, 0.0, 0.4943], ["Ga", 0.1667, 0.3333, 0.4943], ["Ga", 0.3333, 0.6667, 0.4943], ["Ga", 0.3333, 0.1667, 0.4943], ["Ga", 0.5, 0.5, 0.4943], ["Ga", 0.6667, 0.8333, 0.4943], ["Ga", 0.5, 0.0, 0.4943], ["Ga", 0.6667, 0.3333, 0.4943], ["Ga", 0.8333, 0.6667, 0.4943], ["Ga", 0.8333, 0.1667, 0.4943], ["N", 0.1667, 0.6667, 0.4805], ["N", 0.3333, 1.0, 0.4805], ["N", 0.1667, 0.1667, 0.4805], ["N", 0.3333, 0.5, 0.4805], ["N", 0.5, 0.8333, 0.4805], ["N", 0.5, 0.3333, 0.4805], ["N", 0.6667, 0.6667, 0.4805], ["N", 0.8333, 1.0, 0.4805], ["N", 0.6667, 0.1667, 0.4805], ["N", 0.8333, 0.5, 0.4805], ["N", 0.0, 0.8333, 0.4805], ["N", 1.0, 0.3333, 0.4805], ["Ga", 0.1667, 0.6667, 0.4382], ["Ga", 0.3333, 1.0, 0.4382], ["Ga", 0.1667, 0.1667, 0.4382], ["Ga", 0.3333, 0.5, 0.4382], ["Ga", 0.5, 0.8333, 0.4382], ["Ga", 0.5, 0.3333, 0.4382], ["Ga", 0.6667, 0.6667, 0.4382], ["Ga", 0.8333, 1.0, 0.4382], ["Ga", 0.6667, 0.1667, 0.4382], ["Ga", 0.8333, 0.5, 0.4382], ["Ga", 0.0, 0.8333, 0.4382], ["Ga", 1.0, 0.3333, 0.4382], ["N", 0.0, 0.5, 0.4243], ["N", 0.1667, 0.8333, 0.4243], ["N", 0.0, 0.0, 0.4243], ["N", 0.1667, 0.3333, 0.4243], ["N", 0.3333, 0.6667, 0.4243], ["N", 0.3333, 0.1667, 0.4243], ["N", 0.5, 0.5, 0.4243], ["N", 0.6667, 0.8333, 0.4243], ["N", 0.5, 0.0, 0.4243], ["N", 0.6667, 0.3333, 0.4243], ["N", 0.8333, 0.6667, 0.4243], ["N", 0.8333, 0.1667, 0.4243], ["Ga", 0.0, 0.5, 0.382], ["Ga", 0.1667, 0.8333, 0.382], ["Ga", 0.0, 0.0, 0.382], ["Ga", 0.1667, 0.3333, 0.382], ["Ga", 0.3333, 0.6667, 0.382], ["Ga", 0.3333, 0.1667, 0.382], ["Ga", 0.5, 0.5, 0.382], ["Ga", 0.6667, 0.8333, 0.382], ["Ga", 0.5, 0.0, 0.382], ["Ga", 0.6667, 0.3333, 0.382], ["Ga", 0.8333, 0.6667, 0.382], ["Ga", 0.8333, 0.1667, 0.382], ["N", 0.1667, 0.6667, 0.3682], ["N", 0.3333, 1.0, 0.3682], ["N", 0.1667, 0.1667, 0.3682], ["N", 0.3333, 0.5, 0.3682], ["N", 0.5, 0.8333, 0.3682], ["N", 0.5, 0.3333, 0.3682], ["N", 0.6667, 0.6667, 0.3682], ["N", 0.8333, 1.0, 0.3682], ["N", 0.6667, 0.1667, 0.3682], ["N", 0.8333, 0.5, 0.3682], ["N", 0.0, 0.8333, 0.3682], ["N", 1.0, 0.3333, 0.3682], ["H", 0.3333, 1.0, 0.3461], ["H", 0.1667, 0.1667, 0.3461], ["H", 0.3333, 0.5, 0.3461], ["H", 0.5, 0.8333, 0.3461], ["H", 0.6667, 0.6667, 0.3461], ["H", 0.6667, 0.1667, 0.3461], ["H", 0.8333, 0.5, 0.3461], ["H", 0.0, 0.8333, 0.3461], ["H", 1.0, 0.3333, 0.3461], ["Ga", 0.9967, 0.4917, 0.9996], ["Ga", 0.1688, 0.8307, 0.0004], ["Ga", 0.9956, 0.9953, 0.9992], ["Ga", 0.169, 0.331, 0.0012], ["Ga", 0.3304, 0.6632, 0.0016], ["Ga", 0.3335, 0.1621, 0.9989], ["Ga", 0.4942, 0.4956, 0.0014], ["Ga", 0.6684, 0.8337, 0.0066], ["Ga", 0.5067, 0.0068, 0.9995], ["Ga", 0.6667, 0.3348, 0.0003], ["Ga", 0.8348, 0.6665, 0.9992], ["Ga", 0.8363, 0.1652, 0.9988], ["N", 0.1621, 0.6611, 0.0138], ["N", 0.3366, 0.9973, 0.0144], ["N", 0.1651, 0.1598, 0.013], ["N", 0.3336, 0.499, 0.0158], ["N", 0.5005, 0.8352, 0.0134], ["N", 0.4968, 0.3302, 0.0142], ["N", 0.6654, 0.6643, 0.014], ["N", 0.8337, 0.9996, 0.0155], ["N", 0.6722, 0.1709, 0.0136], ["N", 0.8343, 0.501, 0.0139], ["N", 0.001, 0.8315, 0.013], ["N", 0.0012, 0.3279, 0.0143], ["Ga", 0.165, 0.6656, 0.0559], ["Ga", 0.3339, 0.0, 0.056], ["Ga", 0.1668, 0.1656, 0.0555], ["Ga", 0.3332, 0.4995, 0.0569], ["Ga", 0.4988, 0.8341, 0.0565], ["Ga", 0.4991, 0.3321, 0.056], ["Ga", 0.6667, 0.6649, 0.0567], ["Ga", 0.8352, 0.0021, 0.0571], ["Ga", 0.6679, 0.1677, 0.0557], ["Ga", 0.8337, 0.5001, 0.0558], ["Ga", 0.0002, 0.8332, 0.0555], ["Ga", 0.0001, 0.3326, 0.056], ["N", 0.0, 0.5, 0.07], ["N", 0.1667, 0.8333, 0.07], ["N", 0.0, 0.0, 0.07], ["N", 0.1667, 0.3333, 0.07], ["N", 0.3333, 0.6667, 0.07], ["N", 0.3333, 0.1667, 0.07], ["N", 0.5, 0.5, 0.07], ["N", 0.6667, 0.8333, 0.07], ["N", 0.5, 0.0, 0.07], ["N", 0.6667, 0.3333, 0.07], ["N", 0.8333, 0.6667, 0.07], ["N", 0.8333, 0.1667, 0.07], ["Ga", 0.0, 0.5, 0.1123], ["Ga", 0.1667, 0.8333, 0.1123], ["Ga", 0.0, 0.0, 0.1123], ["Ga", 0.1667, 0.3333, 0.1123], ["Ga", 0.3333, 0.6667, 0.1123], ["Ga", 0.3333, 0.1667, 0.1123], ["Ga", 0.5, 0.5, 0.1123], ["Ga", 0.6667, 0.8333, 0.1123], ["Ga", 0.5, 0.0, 0.1123], ["Ga", 0.6667, 0.3333, 0.1123], ["Ga", 0.8333, 0.6667, 0.1123], ["Ga", 0.8333, 0.1667, 0.1123], ["N", 0.1667, 0.6667, 0.1261], ["N", 0.3333, 1.0, 0.1261], ["N", 0.1667, 0.1667, 0.1261], ["N", 0.3333, 0.5, 0.1261], ["N", 0.5, 0.8333, 0.1261], ["N", 0.5, 0.3333, 0.1261], ["N", 0.6667, 0.6667, 0.1261], ["N", 0.8333, 1.0, 0.1261], ["N", 0.6667, 0.1667, 0.1261], ["N", 0.8333, 0.5, 0.1261], ["N", 0.0, 0.8333, 0.1261], ["N", 1.0, 0.3333, 0.1261], ["Ga", 0.1667, 0.6667, 0.1685], ["Ga", 0.3333, 1.0, 0.1685], ["Ga", 0.1667, 0.1667, 0.1685], ["Ga", 0.3333, 0.5, 0.1685], ["Ga", 0.5, 0.8333, 0.1685], ["Ga", 0.5, 0.3333, 0.1685], ["Ga", 0.6667, 0.6667, 0.1685], ["Ga", 0.8333, 1.0, 0.1685], ["Ga", 0.6667, 0.1667, 0.1685], ["Ga", 0.8333, 0.5, 0.1685], ["Ga", 0.0, 0.8333, 0.1685], ["Ga", 1.0, 0.3333, 0.1685], ["N", 0.0, 0.5, 0.1823], ["N", 0.1667, 0.8333, 0.1823], ["N", 0.0, 0.0, 0.1823], ["N", 0.1667, 0.3333, 0.1823], ["N", 0.3333, 0.6667, 0.1823], ["N", 0.3333, 0.1667, 0.1823], ["N", 0.5, 0.5, 0.1823], ["N", 0.6667, 0.8333, 0.1823], ["N", 0.5, 0.0, 0.1823], ["N", 0.6667, 0.3333, 0.1823], ["N", 0.8333, 0.6667, 0.1823], ["N", 0.8333, 0.1667, 0.1823], ["Ga", 0.0, 0.5, 0.2246], ["Ga", 0.1667, 0.8333, 0.2246], ["Ga", 0.0, 0.0, 0.2246], ["Ga", 0.1667, 0.3333, 0.2246], ["Ga", 0.3333, 0.6667, 0.2246], ["Ga", 0.3333, 0.1667, 0.2246], ["Ga", 0.5, 0.5, 0.2246], ["Ga", 0.6667, 0.8333, 0.2246], ["Ga", 0.5, 0.0, 0.2246], ["Ga", 0.6667, 0.3333, 0.2246], ["Ga", 0.8333, 0.6667, 0.2246], ["Ga", 0.8333, 0.1667, 0.2246], ["N", 0.1667, 0.6667, 0.2384], ["N", 0.3333, 1.0, 0.2384], ["N", 0.1667, 0.1667, 0.2384], ["N", 0.3333, 0.5, 0.2384], ["N", 0.5, 0.8333, 0.2384], ["N", 0.5, 0.3333, 0.2384], ["N", 0.6667, 0.6667, 0.2384], ["N", 0.8333, 1.0, 0.2384], ["N", 0.6667, 0.1667, 0.2384], ["N", 0.8333, 0.5, 0.2384], ["N", 0.0, 0.8333, 0.2384], ["N", 1.0, 0.3333, 0.2384], ["H", 0.3333, 1.0, 0.2605], ["H", 0.1667, 0.1667, 0.2605], ["H", 0.3333, 0.5, 0.2605], ["H", 0.5, 0.8333, 0.2605], ["H", 0.6667, 0.6667, 0.2605], ["H", 0.6667, 0.1667, 0.2605], ["H", 0.8333, 0.5, 0.2605], ["H", 0.0, 0.8333, 0.2605], ["H", 1.0, 0.3333, 0.2605], ["Ta", 0.0532, 0.2075, 0.7376], ["O", 0.7588, 0.18, 0.7789], ["O", 0.9659, 0.3788, 0.8789], ["O", 0.3444, 0.1458, 0.645], ["O", 0.0753, 0.0588, 0.914], ["Ta", 0.8732, 0.6348, 0.8159], ["Ta", 0.3108, 0.6939, 0.8357], ["O", 0.8164, 0.1228, 0.9604], ["O", 0.9781, 0.2216, 0.9138], ["O", 0.1673, 0.5666, 0.8055], ["O", 0.3289, 0.6424, 0.9633], ["O", 0.3037, 0.3865, 0.9037], ["Ta", 0.5263, 0.8196, 0.9029], ["O", 0.3852, 0.0335, 0.6974], ["O", 0.055, 0.5205, 0.6477], ["O", 0.9161, 0.6932, 0.7472], ["Ta", 0.8059, 0.826, 0.8584], ["O", 0.5286, 0.0623, 0.7428], ["O", 0.7635, 0.9667, 0.8456], ["O", 0.7746, 0.9782, 0.6919], ["O", 0.1532, 0.6732, 0.8656], ["O", 0.3646, 0.7088, 0.6424], ["O", 0.63, 0.6771, 0.683], ["O", 0.1231, 0.1947, 0.865], ["O", 0.8194, 0.7741, 0.8188], ["Ta", 0.2909, 0.375, 0.6741], ["O", 0.4592, 0.3354, 0.688], ["O", 0.9298, 0.9586, 0.9621], ["O", 0.2793, 0.007, 0.9046], ["O", 0.5345, 0.0474, 0.6464], ["O", 0.2718, 0.8369, 0.7676], ["Ta", 0.3081, 0.4986, 0.9385], ["Ta", 0.0023, 0.8719, 0.7335], ["Ta", 0.7028, 0.065, 0.6669], ["O", 0.8462, 0.6377, 0.8614], ["Ta", 0.1415, 0.3537, 0.8839], ["O", 0.7564, 0.3787, 0.7432], ["Ta", 0.6526, 0.5035, 0.9424], ["O", 0.4045, 0.5316, 0.7695], ["O", 0.6852, 0.9789, 0.9204], ["Be", 0.6795, 0.096, 0.9417], ["O", 0.2744, 0.5228, 0.6833], ["Be", 0.6627, 0.5382, 0.8713], ["O", 0.935, 0.2244, 0.8208], ["O", 0.8868, 0.2058, 0.7257], ["Be", 0.2, 0.8043, 0.7966], ["O", 0.8207, 0.8807, 0.8998], ["O", 0.1962, 0.8377, 0.961], ["Ta", 0.3521, 0.8949, 0.7326], ["Ta", 0.7135, 0.5377, 0.7476], ["Ta", 0.4783, 0.1737, 0.6724], ["O", 0.5263, 0.033, 0.9594], ["Ta", 0.9138, 0.365, 0.9245], ["O", 0.7417, 0.5195, 0.7884], ["Ta", 0.1121, 0.3779, 0.8086], ["O", 0.0225, 0.9079, 0.8619], ["O", 0.1535, 0.2516, 0.7026], ["O", 0.6637, 0.1766, 0.6928], ["O", 0.4486, 0.7032, 0.8097], ["O", 0.9567, 0.4309, 0.9625], ["Ta", 0.5085, 0.2277, 0.835], ["O", 0.3017, 0.8433, 0.8224], ["Ta", 0.6353, 0.5136, 0.671], ["O", 0.4914, 0.4953, 0.9606], ["Ta", 0.3752, 0.3513, 0.7757], ["O", 0.7287, 0.5267, 0.705], ["Ta", 0.8961, 0.0282, 0.9281], ["O", 0.1859, 0.9358, 0.7304], ["O", 0.638, 0.6683, 0.8652], ["O", 0.5241, 0.3996, 0.7482], ["O", 0.9413, 0.9505, 0.6433], ["O", 0.615, 0.1295, 0.8313], ["O", 0.6512, 0.3566, 0.9613], ["O", 0.6707, 0.8897, 0.6437], ["O", 0.8433, 0.189, 0.6443], ["O", 0.6671, 0.6866, 0.7547], ["O", 0.3986, 0.8563, 0.9185], ["O", 0.2037, 0.3456, 0.9627], ["O", 0.7297, 0.2334, 0.9225], ["O", 0.1534, 0.4868, 0.9177], ["O", 0.8015, 0.6564, 0.96], ["O", 0.9091, 0.4905, 0.832], ["O", 0.4643, 0.4788, 0.6461], ["Ta", 0.339, 0.9795, 0.9404], ["O", 0.1813, 0.8051, 0.647], ["Ta", 0.9688, 0.5524, 0.8707], ["O", 0.9048, 0.5247, 0.9108], ["O", 0.4552, 0.2593, 0.7992], ["Ta", 0.7424, 0.078, 0.8149], ["O", 0.3402, 0.1289, 0.9604], ["O", 0.2094, 0.4695, 0.8504], ["O", 0.9292, 0.8438, 0.6966], ["O", 0.4526, 0.7823, 0.8653], ["O", 0.2315, 0.2245, 0.7537], ["Ta", 0.7207, 0.2013, 0.7406], ["Ta", 0.1661, 0.0559, 0.8798], ["O", 0.1745, 0.305, 0.6434], ["O", 0.0446, 0.7508, 0.8011], ["O", 0.2505, 0.3296, 0.8086], ["Ta", 0.2142, 0.6715, 0.6654], ["O", 0.6068, 0.4005, 0.8503], ["O", 0.4873, 0.6555, 0.9196], ["O", 0.2589, 0.7509, 0.7036], ["O", 0.9693, 0.0161, 0.7479], ["O", 0.4667, 0.7976, 0.7432], ["O", 0.3427, 0.1371, 0.8549], ["Ta", 0.538, 0.737, 0.772], ["O", 0.6432, 0.3557, 0.6484], ["Ta", 0.7973, 0.8427, 0.6695], ["O", 0.6385, 0.4903, 0.9035], ["O", 0.786, 0.6587, 0.6463], ["O", 0.0753, 0.3326, 0.7682], ["O", 0.6722, 0.9202, 0.7897]]}, "definitions": "The barrier for holes is the channel's valence edge less the insulator's, and that for electrons is the insulator's conduction edge less the channel's. By our own rule, the glass's valence edge passes over one filled level for every 20 anions, which in oxides usually puts it 0.2 to 0.7 eV under the highest, and with nitrogen can put it further. Its conduction edge passes over up to as many empty levels that are spread over fewer than ten atoms.", "run_times": ["r²SCAN and HSE06 on the channel's crystal (4 atoms): 11 s on 16 vCPUs (Intel Xeon).", "melt, quench and vibrations of the glass with PET-MAD, 6 runs (97 atoms): 1,395 to 1,918 s each on 4 vCPUs (AMD EPYC).", "r²SCAN relaxation of the glass in the DFT code, 6 runs (97 atoms): 263 to 558 s each on 16 vCPUs (AMD EPYC, Intel Xeon).", "levels of the glass in the DFT code, once with HSE06 and twice with dielectric-dependent PBE0, 6 runs (97 atoms): 185 to 330 s each on 16 vCPUs (AMD EPYC).", "melt and quench of the insulator on the channel with PET-MAD, 10 runs (281 atoms): 1,075 to 1,841 s each on 16 vCPUs (AMD EPYC).", "r²SCAN relaxation of the stack in the DFT code, 10 runs (371 atoms): 356 to 1,646 s each on 16 vCPUs (Intel Xeon)."]}